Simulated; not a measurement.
{"material": "amorphous SiO₂/largely crystalline HfO₂ with an oxide layer of 75% Gd and 25% Th", "family": "dipole layers between amorphous silica and largely crystalline hafnia", "design": {"dopant": "Gd", "codopant": "Th", "share": 25}, "added_cations_1e14_per_cm2": {"Gd": 5.44, "Th": 1.81}, "method": "Learned potentials made this structure. NEP89 quenched the two films, and PET-MAD relaxed them, and then, with every mass set to 25 u, melted the middle of the stack at 5000 K, held it at 3200 K for 4.5 ps, cooled it to 1400 K in 9 ps and then to 100 K, and relaxed it. r²SCAN in VASP at 420 eV (PAW, Γ point, dipole correction) then relaxed it for up to 12 steps, towards 0.12 eV/Å. Atoms tagged 0 stayed where the potentials put them, and those tagged 2 moved as one body. A threshold shift is the vacuum step of a blank, which is the same stack with a layer of HfO₂, less this stack's. The learned potential is poor for open 4f shells, so it melted Y in place of Gd, and only the DFT relaxation tells the two apart. There Gd is trivalent, with its 4f electrons held in the core, so their levels are left out of the gap. Our DFT code has no PAW file of Eu, Gd or Yb with 4f in the core, so VASP calculated these cells. The undoped ones are our DFT code's.", "check_against_measurements": "This method missed its check: for six elements, differences between mean shifts were 0.32 V off, where 0.25 was allowed and predicting no change gives 0.44. That supports a large change's direction, and not its size. The other quantities are unchecked. Measured with Gd alone, in other stacks: about −0.35 V from a cap of unknown dose, though +0.11 V without the gate's silicon overlayer (Caraveo-Frescas et al., Applied Physics Letters, 2012). No measured shift was compared for Th.", "limits": "There is no silicon channel, gate metal or fixed charge, and the layer was put at the interface by hand. The potentials have no explicit long-range electrostatics. PET-MAD's energies favour large dipoles more than r²SCAN's do, so it probably exaggerates differences between layers. The slab's free faces can set its gap. The melt's height is fixed by an assumed volume for each oxide, which the added thickness mostly repeats.", "note": "This is one small glass. Its step scatters from glass to glass by 0.6 to 1.2 V, depending on the layer, so only the mean of many is a prediction. A state's shares are of its weight inside VASP's PAW spheres, and another division would give other shares.", "zero_of_the_shifts": "The blank only adds HfO₂ to HfO₂, which should shift nothing, yet its vacuum step lies 0.26 ± 0.05 V from that of the stack with no layer, for an unknown cause. So the zero of these shifts is unsure by about that much, and those from the blank were mostly more negative than the measured ones.", "threshold_shift_of_all_cells_V": {"mean": -0.355, "standard_error": 0.073, "cells": 128, "mean_from_the_stack_with_no_layer": -0.09}, "r2SCAN": {"vacuum_step_hafnia_less_silica_eV": -0.17, "slab_gap_eV": 3.71, "highest_filled_state_shares": {"Si": 0.0, "O": 0.89, "Hf": 0.06, "Gd": 0.01, "Th": 0.04}, "lowest_empty_state_shares": {"Si": 0.45, "O": 0.51, "Hf": 0.01, "Gd": 0.02, "Th": 0.01}, "threshold_shift_V": -1.078, "largest_force_left_eV_per_angstrom": 0.077, "dopants": {"Gd": {"effective_coordination_number": 5.5, "oxygen_bond_angstrom": 2.308, "share_of_its_oxygens_on_Si": 0.45, "share_of_its_oxygens_on_Hf": 0.41}, "Th": {"effective_coordination_number": 5.45, "oxygen_bond_angstrom": 2.327, "share_of_its_oxygens_on_Si": 0.36, "share_of_its_oxygens_on_Hf": 0.36}}, "Si_O_Si_bridges": 41, "oxygens_on_one_Si": 13, "O_O_bonds": 0}, "structure_from_the_learned_potentials": {"cell_angstrom": [10.5, 10.5, 29.0], "elements": "Si O O O O O O Si O Si O O Si O Si Si O O O O O O O Si O Si Si Si O Si O O Si O Si O O O Si Si O O O O O O Si Si O O O O O O Si Si O O O O O Si Si O O O O Si O Si O Si Hf O O Hf O O Hf Hf Hf O O Hf O O Hf O O O O O O Hf Hf O O Hf O O O O O O O O Hf O O Hf O O Hf Hf O O Hf O O O O O O Hf O Hf O O O Hf O O O Hf Hf Hf Hf O O O O O Hf Hf O O O Gd O O Th Gd O O O O Gd O Gd Th Gd O O O Gd", "tags": "111010101010111010011001010101100011111010010110000111001101001101000001211112221112221121212212111211121112221221221211222121111212212121212222111111111111111111111", "positions_angstrom": [[8.323, 3.498, 11.22], [3.662, 10.159, 10.274], [9.859, 8.736, 14.686], [4.388, 4.452, 5.935], [9.887, 3.784, 10.993], [7.135, 4.186, 5.868], [8.406, 10.214, 12.762], [8.097, 5.47, 6.244], [5.399, 8.534, 13.285], [2.338, 1.19, 5.68], [5.963, 1.194, 9.656], [5.652, 2.505, 7.313], [5.725, 7.778, 9.463], [7.095, 6.621, 9.642], [9.994, 7.269, 15.385], [0.326, 8.301, 8.305], [6.776, 5.783, 14.291], [5.387, 7.601, 7.913], [7.51, 8.94, 6.846], [4.672, 7.363, 20.263], [2.723, 5.146, 13.744], [2.685, 3.723, 7.648], [7.8, 0.941, 7.437], [8.992, 1.169, 12.536], [9.202, 10.196, 5.291], [4.699, 2.139, 13.38], [0.176, 9.542, 5.622], [0.594, 2.68, 11.012], [9.549, 5.746, 5.543], [4.443, 1.096, 10.314], [4.967, 6.497, 18.009], [5.148, 8.707, 5.651], [6.307, 1.23, 8.084], [0.181, 9.492, 7.236], [2.919, 8.697, 10.394], [5.408, 5.638, 12.006], [9.45, 8.189, 9.224], [4.3, 7.687, 10.172], [7.325, 5.144, 8.912], [5.132, 10.328, 5.907], [7.847, 4.394, 12.489], [1.743, 5.409, 5.707], [5.978, 4.854, 8.149], [10.489, 1.376, 11.815], [0.517, 6.892, 7.514], [3.54, 2.04, 9.357], [2.121, 3.668, 13.427], [0.481, 6.482, 5.94], [0.49, 7.967, 5.155], [2.345, 2.781, 5.222], [3.814, 0.568, 5.362], [6.839, 8.889, 9.921], [1.684, 8.543, 9.258], [8.848, 1.99, 13.938], [2.765, 4.144, 6.077], [6.256, 7.944, 6.582], [7.514, 3.963, 9.928], [3.2, 2.518, 13.812], [8.501, 5.274, 7.819], [4.646, 1.631, 11.823], [6.557, 0.323, 5.245], [7.849, 10.387, 6.175], [6.345, 4.866, 13.011], [8.455, 7.594, 11.7], [1.267, 0.123, 5.05], [8.018, 1.953, 11.462], [5.297, 0.058, 7.533], [2.272, 2.344, 8.393], [1.971, 1.234, 7.263], [5.749, 4.013, 6.759], [7.004, 6.656, 5.964], [8.19, 7.954, 10.211], [10.058, 2.15, 23.515], [7.271, 9.115, 18.314], [7.283, 3.902, 20.237], [0.793, 5.594, 19.859], [9.092, 0.431, 16.505], [3.66, 3.899, 23.941], [2.217, 7.397, 22.42], [4.808, 5.647, 23.508], [3.414, 3.661, 18.599], [7.582, 5.623, 18.247], [4.589, 4.076, 20.252], [10.056, 5.649, 23.523], [6.058, 5.648, 21.923], [6.1, 0.397, 23.889], [0.553, 2.202, 19.777], [1.957, 3.817, 20.271], [8.908, 7.4, 23.95], [0.871, 7.384, 16.248], [8.911, 0.406, 23.95], [9.902, 0.33, 20.077], [8.909, 3.898, 23.945], [4.807, 9.144, 23.513], [0.556, 9.111, 19.834], [0.807, 9.142, 21.938], [0.866, 3.571, 14.438], [8.593, 3.792, 17.903], [9.999, 4.152, 19.585], [0.851, 3.901, 23.888], [7.243, 7.366, 20.2], [8.644, 7.179, 16.314], [2.24, 5.683, 18.392], [3.335, 9.146, 22.126], [10.007, 7.169, 19.626], [4.425, 9.378, 18.596], [3.349, 7.506, 18.786], [8.587, 2.15, 22.126], [0.851, 0.399, 23.888], [7.473, 7.399, 22.416], [10.116, 6.069, 14.351], [3.66, 7.397, 23.94], [10.058, 9.148, 23.525], [5.949, 5.544, 19.712], [8.586, 9.151, 22.139], [3.332, 5.648, 22.124], [8.556, 0.362, 18.487], [0.814, 2.148, 21.932], [1.957, 0.344, 20.174], [6.93, 0.41, 20.225], [0.806, 5.652, 21.936], [3.338, 2.146, 22.131], [6.101, 3.904, 23.888], [6.047, 2.373, 19.71], [3.66, 0.395, 23.944], [5.977, 8.996, 19.859], [3.447, 4.208, 16.599], [2.725, 10.447, 16.311], [5.635, 3.494, 13.594], [7.474, 0.4, 22.421], [1.966, 7.449, 20.337], [8.585, 5.65, 22.135], [6.1, 7.394, 23.884], [8.461, 7.478, 18.322], [7.471, 3.9, 22.416], [2.98, 0.353, 18.265], [4.806, 2.147, 23.52], [6.727, 9.588, 15.424], [6.06, 2.154, 21.938], [1.904, 2.175, 18.236], [0.85, 7.4, 23.898], [6.061, 9.143, 21.931], [2.222, 3.897, 22.415], [2.223, 0.396, 22.417], [1.782, 3.377, 11.846], [7.607, 3.555, 16.063], [4.195, 7.089, 15.295], [9.207, 4.123, 14.634], [7.181, 1.866, 18.061], [10.055, 4.494, 16.748], [5.436, 5.248, 16.198], [3.884, 6.911, 12.945], [4.335, 1.734, 18.853], [1.883, 9.023, 18.304], [9.828, 9.152, 18.157], [5.551, 3.97, 18.13], [4.626, 9.434, 15.134], [9.667, 2.095, 18.358], [0.49, 9.726, 16.32], [7.596, 8.373, 13.733], [7.368, 1.283, 15.517], [5.291, 1.059, 14.411], [1.023, 2.422, 9.454], [2.496, 8.234, 11.845], [1.594, 5.242, 15.912]]}, "structure_after_r2SCAN": {"cell_angstrom": [10.5, 10.5, 29.0], "elements": "Si O O O O O O Si O Si O O Si O Si Si O O O O O O O Si O Si Si Si O Si O O Si O Si O O O Si Si O O O O O O Si Si O O O O O O Si Si O O O O O Si Si O O O O Si O Si O Si Hf O O Hf O O Hf Hf Hf O O Hf O O Hf O O O O O O Hf Hf O O Hf O O O O O O O O Hf O O Hf O O Hf Hf O O Hf O O O O O O Hf O Hf O O O Hf O O O Hf Hf Hf Hf O O O O O Hf Hf O O O Gd O O Th Gd O O O O Gd O Gd Th Gd O O O Gd", "tags": "111010101010111010011001010101100011111010010110000111001101001101000001211112221112221121212212111211121112221221221211222121111212212121212222111111111111111111111", "positions_angstrom": [[8.421, 3.462, 11.159], [3.689, 10.167, 10.264], [10.116, 8.773, 14.464], [4.388, 4.452, 5.935], [9.994, 3.754, 11.014], [7.135, 4.186, 5.868], [8.468, 10.189, 12.668], [8.097, 5.47, 6.244], [5.535, 8.498, 13.248], [2.338, 1.19, 5.68], [5.983, 1.186, 9.648], [5.652, 2.505, 7.313], [5.73, 7.767, 9.466], [7.099, 6.62, 9.622], [10.269, 7.317, 15.174], [0.326, 8.301, 8.305], [6.906, 5.851, 14.129], [5.387, 7.601, 7.913], [7.51, 8.94, 6.846], [4.992, 7.368, 20.07], [2.885, 5.072, 13.595], [2.685, 3.723, 7.648], [7.8, 0.941, 7.437], [9.071, 1.132, 12.454], [9.202, 10.196, 5.291], [4.846, 2.14, 13.345], [0.176, 9.542, 5.622], [0.673, 2.622, 10.996], [9.549, 5.746, 5.543], [4.466, 1.105, 10.304], [5.289, 6.489, 17.854], [5.148, 8.707, 5.651], [6.307, 1.23, 8.084], [0.181, 9.492, 7.236], [2.92, 8.718, 10.391], [5.53, 5.626, 11.843], [9.439, 8.194, 9.188], [4.298, 7.688, 10.169], [7.328, 5.139, 8.914], [5.132, 10.328, 5.907], [7.946, 4.38, 12.402], [1.743, 5.409, 5.707], [5.978, 4.854, 8.149], [10.578, 1.297, 11.752], [0.517, 6.892, 7.514], [3.55, 2.036, 9.343], [2.27, 3.59, 13.366], [0.481, 6.482, 5.94], [0.49, 7.967, 5.155], [2.345, 2.781, 5.222], [3.814, 0.568, 5.362], [6.846, 8.883, 9.91], [1.686, 8.553, 9.252], [8.96, 2.01, 13.816], [2.765, 4.144, 6.077], [6.256, 7.944, 6.582], [7.604, 3.938, 9.876], [3.343, 2.458, 13.802], [8.501, 5.274, 7.819], [4.727, 1.661, 11.788], [6.557, 0.323, 5.245], [7.849, 10.387, 6.175], [6.459, 4.89, 12.886], [8.504, 7.535, 11.66], [1.267, 0.123, 5.05], [8.116, 1.913, 11.355], [5.297, 0.058, 7.533], [2.272, 2.344, 8.393], [1.971, 1.234, 7.263], [5.749, 4.013, 6.759], [7.004, 6.656, 5.964], [8.203, 7.957, 10.2], [10.405, 2.135, 23.287], [7.58, 9.096, 18.127], [7.621, 3.873, 19.99], [1.122, 5.599, 19.65], [9.344, 0.438, 16.355], [4.007, 3.883, 23.714], [2.564, 7.382, 22.192], [5.155, 5.632, 23.28], [3.708, 3.606, 18.452], [7.867, 5.659, 18.072], [4.918, 4.054, 20.079], [10.403, 5.634, 23.296], [6.405, 5.633, 21.695], [6.447, 0.382, 23.661], [0.819, 2.225, 19.589], [2.284, 3.823, 20.06], [9.255, 7.385, 23.722], [1.112, 7.443, 16.08], [9.258, 0.391, 23.722], [10.266, 0.334, 19.865], [9.256, 3.882, 23.717], [5.154, 9.129, 23.286], [0.882, 9.093, 19.631], [1.154, 9.127, 21.71], [1.045, 3.514, 14.403], [8.86, 3.846, 17.79], [10.331, 4.151, 19.433], [1.198, 3.885, 23.66], [7.573, 7.371, 19.997], [8.894, 7.228, 16.09], [2.56, 5.704, 18.188], [3.682, 9.131, 21.898], [10.339, 7.148, 19.389], [4.737, 9.369, 18.377], [3.669, 7.506, 18.592], [8.934, 2.135, 21.898], [1.198, 0.384, 23.66], [7.82, 7.384, 22.188], [10.392, 6.097, 14.163], [4.007, 7.382, 23.713], [10.406, 9.133, 23.297], [6.255, 5.543, 19.529], [8.933, 9.136, 21.911], [3.679, 5.632, 21.897], [8.854, 0.35, 18.331], [1.161, 2.133, 21.705], [2.311, 0.291, 20.001], [7.273, 0.39, 20.024], [1.153, 5.637, 21.708], [3.686, 2.131, 21.904], [6.448, 3.889, 23.66], [6.348, 2.358, 19.51], [4.007, 0.38, 23.716], [6.292, 8.979, 19.648], [3.725, 4.123, 16.473], [3.001, 10.5, 16.175], [5.736, 3.544, 13.534], [7.821, 0.385, 22.194], [2.293, 7.435, 20.126], [8.932, 5.635, 21.907], [6.447, 7.379, 23.656], [8.775, 7.484, 18.121], [7.818, 3.885, 22.188], [3.27, 0.34, 18.129], [5.154, 2.132, 23.293], [6.894, 9.561, 15.387], [6.408, 2.139, 21.71], [2.168, 2.141, 18.084], [1.197, 7.384, 23.67], [6.408, 9.128, 21.703], [2.569, 3.882, 22.188], [2.57, 0.381, 22.189], [1.91, 3.257, 11.797], [7.836, 3.631, 15.973], [4.248, 6.987, 15.238], [9.421, 4.168, 14.506], [7.404, 1.783, 17.842], [10.296, 4.589, 16.654], [5.677, 5.193, 16.071], [3.992, 6.913, 12.854], [4.622, 1.722, 18.695], [2.193, 9.008, 18.11], [10.116, 9.162, 17.989], [5.857, 3.934, 17.975], [4.788, 9.394, 15.116], [9.869, 2.128, 18.235], [0.764, 9.802, 16.109], [7.76, 8.355, 13.722], [7.538, 1.31, 15.481], [5.494, 1.059, 14.325], [1.019, 2.398, 9.418], [2.517, 8.269, 11.85], [1.898, 5.298, 15.792]]}, "run_times": ["melt and quench of 2 cells with the learned potential PET-MAD, 64 runs (165 atoms): 2,091 to 6,829 s each on 4 vCPUs (AMD EPYC, Intel Xeon).", "r²SCAN relaxation in VASP, 128 runs (165 atoms): 1,042 to 4,880 s each on 16 vCPUs (AMD EPYC, Intel Xeon).", "HSE06 single point in VASP, 4 runs (165 atoms): 1,781 to 2,546 s each on 16 vCPUs (AMD EPYC)."]}